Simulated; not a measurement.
{"formula": "ScV2Ga4", "space_group": "I4/mmm", "property": "shifts of the vibrations at Γ with pressure", "method": {"name": "harmonic modes at Γ, from force constants by displacements in r²SCAN, in cells with 2% less and more volume, with the shape and atoms relaxed, in the same magnetic order", "program": "The DFT code, with our own scripts for the modes and their slopes", "known_error": "In our only test on a metal, Sb, the slope was nearly twice the measured one, while in 14 insulators without moments, half of 62 measured slopes, all under 10 cm⁻¹ per GPa, were met within 0.4."}, "notes": ["A Grüneisen parameter is −d ln ν/d ln V, and a slope is that times the frequency over the bulk modulus, both at zero pressure and 0 K.", "In our tests, two codes' Grüneisen parameters differed by up to 0.15 for lines above 170 cm⁻¹, and mostly by up to 0.4 for those from 90 to 150, and none under 90 was compared. For a line near 90 cm⁻¹ that pressure softens fast, they were −5.9 and −4.4.", "In our tests on 20 non-magnetic metals in r²SCAN, 1.5 times the k-points along each axis changed the highest line's Grüneisen parameter by 3% or less in 18, and by 10 and 14% in the other two.", "The k-points can move a metal's low modes far: in our tests a denser mesh raised one by half in one metal, and made a large imaginary one real in another."], "caution": "Some of these results are doubtful; see the notes after them.", "structure": {"cell": {"a": 6.468, "c": 5.24}, "sites": [["Sc", "2a", 0, 0, 0], ["V", "4d", 0, 0.5, 0.25], ["Ga", "8h", 0.301, 0.301, 0]], "relaxed_in": "r²SCAN", "starting_structure": "a calculated one from the Materials Project"}, "values": {"highest_mode_slope_cm-1_per_GPa": 5.0, "highest_mode_gruneisen_parameter": 1.81, "least_gruneisen_parameter_of_modes_from_50_cm-1": 1.1, "modes": [{"frequency_cm-1": 110, "symmetry": "B1u", "allowed_in": "neither Raman nor infrared", "gruneisen_parameter": 1.5, "slope_cm-1_per_GPa": 1.5, "kinetic_energy_and_motion": "Ga 100%"}, {"frequency_cm-1": 137, "symmetry": "B2g", "allowed_in": "Raman", "gruneisen_parameter": 1.1, "slope_cm-1_per_GPa": 1.4, "kinetic_energy_and_motion": "Ga 100%"}, {"frequency_cm-1": 141, "symmetry": "Eu", "allowed_in": "infrared", "gruneisen_parameter": 1.7, "slope_cm-1_per_GPa": 2.2, "kinetic_energy_and_motion": "Ga 51%, V 25%, Sc 24%"}, {"frequency_cm-1": 142, "symmetry": "Eg", "allowed_in": "Raman", "gruneisen_parameter": 2.0, "slope_cm-1_per_GPa": 2.7, "kinetic_energy_and_motion": "Ga 89%"}, {"frequency_cm-1": 144, "symmetry": "A2u", "allowed_in": "infrared", "gruneisen_parameter": 3.0, "slope_cm-1_per_GPa": 4.0, "kinetic_energy_and_motion": "Sc 80%, Ga 19%"}, {"frequency_cm-1": 176, "symmetry": "A2g", "allowed_in": "neither Raman nor infrared", "gruneisen_parameter": 1.46, "slope_cm-1_per_GPa": 2.4, "kinetic_energy_and_motion": "Ga 100%"}, {"frequency_cm-1": 196, "symmetry": "B1g", "allowed_in": "Raman", "gruneisen_parameter": 1.52, "slope_cm-1_per_GPa": 2.8, "kinetic_energy_and_motion": "Ga 61%, V 39%"}, {"frequency_cm-1": 203, "symmetry": "A2u", "allowed_in": "infrared", "gruneisen_parameter": 1.64, "slope_cm-1_per_GPa": 3.1, "kinetic_energy_and_motion": "V 75%, Ga 16%"}, {"frequency_cm-1": 206, "symmetry": "A1g", "allowed_in": "Raman", "gruneisen_parameter": 1.78, "slope_cm-1_per_GPa": 3.4, "kinetic_energy_and_motion": "Ga 100%"}, {"frequency_cm-1": 253, "symmetry": "Eu", "allowed_in": "infrared", "gruneisen_parameter": 1.41, "slope_cm-1_per_GPa": 3.3, "kinetic_energy_and_motion": "Sc 60%, Ga 31%"}, {"frequency_cm-1": 279, "symmetry": "Eg", "allowed_in": "Raman", "gruneisen_parameter": 1.77, "slope_cm-1_per_GPa": 4.6, "kinetic_energy_and_motion": "V 89%"}, {"frequency_cm-1": 282, "symmetry": "Eu", "allowed_in": "infrared", "gruneisen_parameter": 1.73, "slope_cm-1_per_GPa": 4.5, "kinetic_energy_and_motion": "Ga 53%, V 42%"}, {"frequency_cm-1": 297, "symmetry": "B1g", "allowed_in": "Raman", "gruneisen_parameter": 1.81, "slope_cm-1_per_GPa": 5.0, "kinetic_energy_and_motion": "V 61%, Ga 39%"}], "bulk_modulus_GPa": 108, "percent_change_of_axes_for_1_percent_of_volume": {"a": 0.3, "c": 0.41}}, "ground_state": {"method": "r²SCAN", "program": "dft", "energy_above_hull_meV_per_atom": 0, "magnetic_order": "antiferromagnetic"}, "notes_on_the_results": {"notes": ["If it's really a metal, free electrons largely hide the infrared lines.", "A separate calculation of its harmonic spectrum, by frozen waves, found no imaginary mode at its own wavevectors.", "The remaining notes are on the crystal's structure and ground state.", "Only some starts reach its moments, and DFT often gives such a metal moments that the real one lacks, so this one's may not be real."]}, "run_times": {"this_property": ["r²SCAN relaxation in a fixed cell, 5 runs (14 atoms, 384 k-points, spin-polarised): from 20 s (1 step) to 26 s (2 steps) on 16 vCPUs (AMD EPYC), summing to 1.9 min.", "r²SCAN finite-difference Γ-point phonons with their ground state, 3 runs (14 atoms, 384 k-points, spin-polarised): 9.5 to 11 min each on 16 vCPUs (AMD EPYC), summing to 30 min.", "Together these used 8.6 vCPU-hours."]}}